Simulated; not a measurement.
{"formula": "Ta6CrGa2", "space_group": "P-62m", "property": "orbital make-up of the electronic states", "method": {"name": "r²SCAN, with Löwdin's projections of the states", "program": "our DFT code", "known_error": "In our tests on 61 crystals, our DFT code and VASP agreed within 0.05 eV on a centre and 1 point on a share nine times in ten, but another choice of orbitals often changes a share by 10 to 60% of itself, and typically moves a centre by 0.1 eV, or by 0.3 for an early metal's d and 0.7 for a metal's p."}, "notes": ["Our DFT code projects the states on free atoms' orbitals, made orthogonal by Löwdin's method, and our own script averages over energy, so counts and shares are approximate.", "A shell's centre is the mean energy of the middle 80% of its filled states, over all its element's atoms, and its marks are the means around their 10% and 90% points. Its count includes its share of the bonds, so a formally empty shell has one too.", "Energies are from the Fermi level, and states are counted down to −17 eV. A shell may have gaps between its marks, so its centre is a mean and needn't be a level. Weight in a distant band can pull a mark far out, and the centre too.", "Densities of states are of both spins, and are converged to about 5%, except beside narrow peaks and in dips. Those at the Fermi level are averaged over about 0.1 eV, so beside a steep edge they take in its tail.", "The rest of the states lies in shells that aren't named, such as most elements' outer s, or in no orbital, as between the atoms. Most metals' empty p shells aren't projected on, so their neighbours' counts and shares take in part of that weight.", "These states are calculated without spin–orbit coupling, which would split Ta 5d.", "The remaining notes are on the crystal's structure and ground state.", "r²SCAN puts the magnetic metals Cr, Fe and Co too low in energy beside many of their compounds, so one that has been made can seem unstable, most of all where that element is among its competing phases."], "structure": {"cell": {"a": 7.345, "c": 3.214}, "sites": [["Ta", "3f", 0.3994, 0, 0], ["Ta", "3g", 0.7414, 0, 0.5], ["Cr", "1a", 0, 0, 0], ["Ga", "2d", "1/3", "2/3", 0.5]], "relaxed_in": "r²SCAN", "starting_structure": "a calculated one from the Alexandria database"}, "values": {"filled_shells": {"Ta 5d": {"electrons_per_atom": 4.0, "centre_eV": -2.07, "lower_mark_eV": -4.6, "upper_mark_eV": -0.5}, "Cr 3d": {"electrons_per_atom": 5.2, "centre_eV": -1.9, "lower_mark_eV": -3.5, "upper_mark_eV": -0.5}, "Ga 4s": {"electrons_per_atom": 1.1, "centre_eV": -7.21, "lower_mark_eV": -9.1, "upper_mark_eV": -3.2}, "Ga 4p": {"electrons_per_atom": 2.5, "centre_eV": -3.04, "lower_mark_eV": -6.2, "upper_mark_eV": -0.9}}, "states_at_the_fermi_level_per_eV_per_atom": 0.75, "mean_states_per_eV_per_atom_in_ranges_from_the_fermi_level": {"−1.5 to 0 eV": 0.91, "−0.3 to 0 eV": 0.85, "0 to 0.3 eV": 0.61, "0 to 1.5 eV": 0.56}, "shares_at_the_fermi_level_percent": {"Ta 5d": 71, "Cr 3d": 16, "Ga 4p": 5, "the rest": 7}, "states_at_the_fermi_level_per_eV_per_atom_of_its_element": {"Ta 5d": 0.8, "Cr 3d": 1.09, "Ga 4s": 0.007, "Ga 4p": 0.18}}, "ground_state": {"method": "r²SCAN", "program": "our DFT code", "energy_above_hull_meV_per_atom": 98, "magnetic_order": "none"}, "notes_on_the_results": {"notes": ["Within 1.5 eV of the Fermi level the density of states, per eV and atom and averaged over about 0.1 eV, is highest (1.46) at the lower end of that range. Within 1.5 eV of the Fermi level it is lowest (0.46) at +0.45 eV."]}, "run_times": {"this_property": ["Our DFT code, r²SCAN single point with density of states (9 atoms, 396 k-points, 2,420-point k-mesh for the density of states): 42 s on 16 vCPUs (Intel Xeon)."]}}